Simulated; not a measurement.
{"formula": "Ba3ZnON2", "space_group": "P4/mmm", "property": "point defect", "of": {"defect": "S on N's site"}, "method": {"name": "HSE06 supercell at one k-point, with the atoms held where r²SCAN left them after a search in PBEsol, and corrected for its size", "program": "VASP 6.6.1, with our DFT code for the band gap and the permittivities, and pydefect 0.10.1 for the correction"}, "notes": ["Charges from +1 to −1 were calculated, in a supercell of 56 atoms whose images lie 11.6 Å apart. There, at one mean-value k-point, away from Γ, VASP relaxed nine defect structures with PBEsol, and then, with r²SCAN, the best at each charge that the defect held. A relaxation stops, often at its first step in the second functional, once it is predicted to gain under 4 meV more in the first or 8 meV in the second, and that gain is counted. One that runs out of steps may have up to 50 meV left. The size correction (after Kumagai and Oba) uses a static permittivity of 53 to 56 by axis.", "Only the nearest neighbours are listed, so longer bonds may be left out.", "A shallow level's depth isn't the hybrid's own, since the model takes its mass and permittivity from the study in r²SCAN."], "caution": "Some of these results are doubtful; see the notes after them.", "values": {"host_band_gap_eV": 1.29, "stable_charges": [1, 0], "further_charges_may_be_stable": true, "transition_levels": [{"charges": "+1/0", "above_valence_band_eV": 1.29, "below_conduction_band_eV": 0.0, "kind": "shallow donor"}]}, "structure": {"cell": {"a": 4.107, "c": 9.167}, "sites": [["Ba", "1a", 0, 0, 0], ["Ba", "2h", 0.5, 0.5, 0.2818], ["Zn", "1b", 0, 0, 0.5], ["O", "1c", 0.5, 0.5, 0], ["N", "2g", 0, 0, 0.3011]], "relaxed_in": "r²SCAN", "starting_structure": "a calculated one from the Materials Project"}, "ground_state": {"method": "r²SCAN", "program": "our DFT code", "energy_above_hull_meV_per_atom": 9, "magnetic_order": "none"}, "notes_on_the_results": {"notes": ["VASP then ran HSE06 on two of the defect's structures and on the perfect cell, with the atoms held. Those are the states that were stable in r²SCAN or might become so, and the hybrid hasn't tested any other charge. The valence-band top is the perfect cell's highest level, moved by r²SCAN's step from its k-point to the true top, and the gap of 1.3 eV is HSE06's by our DFT code.", "As the Fermi level rises through the gap, the defect's charge goes from +1 to 0. (+1/0) is shallow: no deeper state of its electron was found, and a hydrogen-like model with a calculated band mass of 0.57 free-electron masses binds it by under 0.01 eV. No negative state was found to be stable in the gap.", "Counting from the valence-band top, the study from r²SCAN's energies, in the same gap, has (+1/0) shallow, under 0.01 eV from the conduction-band bottom by a hydrogen-like model.", "At a charge of +1, it has 1 Zn at 2.10 Å and 1 Ba at 3.01 Å, where N had 1 Zn at 1.82 Å and 1 Ba at 2.76 Å.", "In HSE06 some of the charge is in a band at a charge of 0, so that state is left out.", "At a charge of −1 the extra electrons spread widely from each of the search's usual starting structures that settled in PBEsol, whose conduction band lies too low. So three distorted starting structures were relaxed again at a k-point where that band lies 0.27 eV higher. The lowest structure that kept those electrons localised gave no such state back at the usual k-point, with its atoms held. A DX centre isn't ruled out.", "These further numbers aren't settled. A state at a charge of 0 isn't counted, since some of the charge is in a band. If it is counted, then by HSE06's own states, at +1 and 0, (+1/0) lies 0.09 eV inside the conduction band. The energy of so spread an electron depends on the cell. At its one k-point, the perfect crystal's lowest empty level lies 0.33 eV above the conduction-band bottom, and the electron gains up to 0.11 eV by exchange with itself.", "The remaining notes are on the crystal's structure and ground state.", "At its size, the gap in r²SCAN is typically 20 to 40% too narrow, by our tests, and can be under half the real one."], "on_the_method": {"known_error": "Twenty donors' levels were 0.13 eV from measured ones on average, but the eight deeper than 0.1 eV were 0.3 off and the worst 1.2."}}, "run_times": {"this_property": ["Our DFT code, r²SCAN single point (7 atoms, 64 k-points): 7 s on 4 vCPUs (Intel Xeon).", "Our DFT code, HSE06 single point with band energies (7 atoms, 147 k-points, bands at 2 k-points): 57 s on 16 vCPUs (Intel Xeon).", "Our DFT code, r²SCAN single point with band energies (7 atoms, 128 k-points, bands at 4 k-points): 9 s on 4 vCPUs (Intel Xeon).", "Our DFT code, r²SCAN DFPT Γ-point phonons, permittivity and Born charges with their ground state (7 atoms, 256 k-points, further k-points of its own for the field's response): 50 s on 16 vCPUs (AMD EPYC).", "Our DFT code, r²SCAN DFPT Γ-point phonons with their ground state (7 atoms, 968 k-points): 51 s on 16 vCPUs (AMD EPYC).", "pydefect, finite-size charge corrections, 10 runs: 1 to 3 s each on 4 vCPUs, summing to 20 s.", "Its runs, timed or not, include those on the perfect crystal, and the semilocal search for the defect's structures."]}}